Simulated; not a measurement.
{"formula": "C4H7NO4", "space_group": "C2/c", "property": "electric field gradients and quadrupole couplings", "method": {"name": "r²SCAN+rVV10", "program": "dft", "known_error": "In our tests on 74 crystals, 83 quadrupole couplings of various elements lay typically 10% from the measured ones, and within 25% four times in five, though small ones can be far off."}, "notes": ["The gradients are for atoms at rest. Vzz is the tensor's principal value of largest size. A coupling is the size of eQVzz/h, for the isotope's tabulated quadrupole moment Q (Stone, IAEA, INDC(NDS)-0833, 2021). A site's number counts its element's sites in the structure's order.", "Our tests had no ²H, and no ¹⁴N in a molecule. Where water or a CH₃, NH₃ or NH₄ group turns, a measured coupling is an average, and can be far smaller.", "The remaining notes are on the crystal's structure and ground state.", "In a crystal of molecules, the gap in r²SCAN+rVV10 was typically 35 to 45% narrower than by G₀W₀ in our tests."], "structure": {"cell": {"a": 17.566, "b": 7.167, "c": 9.031, "beta": 116.58}, "sites": [["C", "8f", 0.0061, 0.2518, 0.4922], ["C", "8f", 0.0975, 0.249, 0.5216], ["C", "8f", 0.1537, 0.1327, 0.6718], ["C", "8f", 0.2447, 0.1171, 0.6923], ["H", "8f", 0.0995, 0.1907, 0.4118], ["H", "8f", 0.0932, 0.207, 0.8164], ["H", "8f", 0.1068, 0.3387, 0.154], ["H", "8f", 0.1211, 0.3919, 0.5306], ["H", "8f", 0.1283, -0.0089, 0.654], ["H", "8f", 0.1804, 0.3372, 0.8567], ["H", "8f", 0.1894, 0.1165, 0.9249], ["O", "8f", 0.0178, 0.1692, 0.9172], ["O", "8f", 0.0448, 0.3475, 0.1386], ["O", "8f", 0.1965, 0.3233, 0.1742], ["O", "8f", 0.2454, 0.4577, 0.4234], ["N", "8f", 0.1538, 0.2048, 0.8262]], "relaxed_in": "r²SCAN+rVV10", "starting_structure": "a measured one from the Crystallography Open Database"}, "values": {"sites": {"C1": {"Vzz_1e21_V_per_m2": 4.0, "asymmetry": 0.71}, "C2": {"Vzz_1e21_V_per_m2": 1.13, "asymmetry": 0.59}, "C3": {"Vzz_1e21_V_per_m2": 3.4, "asymmetry": 0.29}, "C4": {"Vzz_1e21_V_per_m2": 3.79, "asymmetry": 0.22}, "H1": {"Vzz_1e21_V_per_m2": 2.77, "asymmetry": 0.04, "isotope": "2H", "quadrupole_coupling_size_MHz": 0.192, "highest_NQR_line_MHz": 0.146}, "H2": {"Vzz_1e21_V_per_m2": 2.86, "asymmetry": 0.03, "isotope": "2H", "quadrupole_coupling_size_MHz": 0.198, "highest_NQR_line_MHz": 0.15}, "H3": {"Vzz_1e21_V_per_m2": 1.7, "asymmetry": 0.15, "isotope": "2H", "quadrupole_coupling_size_MHz": 0.117, "highest_NQR_line_MHz": 0.092}, "H4": {"Vzz_1e21_V_per_m2": 2.67, "asymmetry": 0.05, "isotope": "2H", "quadrupole_coupling_size_MHz": 0.184, "highest_NQR_line_MHz": 0.141}, "H5": {"Vzz_1e21_V_per_m2": 2.65, "asymmetry": 0.07, "isotope": "2H", "quadrupole_coupling_size_MHz": 0.183, "highest_NQR_line_MHz": 0.141}, "H6": {"Vzz_1e21_V_per_m2": 2.53, "asymmetry": 0.04, "isotope": "2H", "quadrupole_coupling_size_MHz": 0.175, "highest_NQR_line_MHz": 0.133}, "H7": {"Vzz_1e21_V_per_m2": 2.37, "asymmetry": 0.02, "isotope": "2H", "quadrupole_coupling_size_MHz": 0.164, "highest_NQR_line_MHz": 0.124}, "O1": {"Vzz_1e21_V_per_m2": -14.4, "asymmetry": 0.17, "isotope": "17O", "quadrupole_coupling_size_MHz": 8.92, "highest_NQR_line_MHz": 2.66}, "O2": {"Vzz_1e21_V_per_m2": 12.1, "asymmetry": 0.09, "isotope": "17O", "quadrupole_coupling_size_MHz": 7.5, "highest_NQR_line_MHz": 2.24}, "O3": {"Vzz_1e21_V_per_m2": -11.8, "asymmetry": 0.61, "isotope": "17O", "quadrupole_coupling_size_MHz": 7.33, "highest_NQR_line_MHz": 2.07}, "O4": {"Vzz_1e21_V_per_m2": -12.3, "asymmetry": 0.62, "isotope": "17O", "quadrupole_coupling_size_MHz": 7.61, "highest_NQR_line_MHz": 2.15}, "N": {"Vzz_1e21_V_per_m2": 2.58, "asymmetry": 0.17, "Vzz_axis": "towards a neighbouring C", "isotope": "14N", "quadrupole_coupling_size_MHz": 1.27, "highest_NQR_line_MHz": 1.01}}}, "ground_state": {"method": "r²SCAN+rVV10", "program": "dft", "energy_above_hull_meV_per_atom": 108, "magnetic_order": "none"}, "notes_on_the_results": {"notes": ["By Löwdin's projections, N's p orbital along the axis of Vzz holds 1.26 electrons, and the two across it 1.42 each on average. These counts move charge from anions to cations, so they compare only between sites with like neighbours, and to about 0.03 electron. In our tests an imbalance of under 0.2 electron followed the gradient poorly."]}, "run_times": {"this_property": ["r²SCAN+rVV10 single point with electric field gradients (64 atoms, 100 k-points): 9 s on 16 vCPUs (AMD EPYC).", "r²SCAN+rVV10 single point (64 atoms, 100 k-points): 22 s on 16 vCPUs (AMD EPYC).", "Together these used 8.3 vCPU-minutes."]}}